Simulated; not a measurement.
{"formula": "MnNbO4", "space_group": "Pm", "property": "orbital make-up of the electronic states", "method": {"name": "r²SCAN+U (U = 1.7 eV on Mn), with Löwdin's projections of the states", "program": "our DFT code", "known_error": "In our tests on eleven compounds of Cr to Ni, VASP's U, which acts on other orbitals than our DFT code's, gave the d states 1 to 9 points more of the valence edge, in one made the lowest empty state another band's, and moved the d states' centre up by up to 0.4 eV and the anion's p down by up to 0.6 in the five where those were compared, while another choice of orbitals often changes a share by 10 to 60% of itself."}, "notes": ["Our DFT code projects the states on free atoms' orbitals, made orthogonal by Löwdin's method, and our own script averages over energy, so counts and shares are approximate.", "A shell's centre is the mean energy of the middle 80% of its filled states, over all its element's atoms, and its marks are the means around their 10% and 90% points. Its count includes its share of the bonds, so a formally empty shell has one too.", "What a shell has below the lowest energy that is counted, as in the 2s bands of N, O and F, is left out, so its count can be short.", "Energies are from the valence-band top, and states are counted down to −12 eV. A shell may have gaps between its marks, so its centre is a mean and needn't be a level. Weight in a distant band can pull a mark far out, and the centre too.", "The U lowers the filled states of the shell that it acts on and raises the empty ones, so these figures depend on its size.", "The shares of the highest filled and the lowest empty state are means over any states that are degenerate with them. Those within 0.3 eV can differ, since a flatter band nearby can outweigh that state.", "The rest of the states lies in shells that aren't named, such as most elements' outer s, or in no orbital, as between the atoms. Most metals' empty p shells aren't projected on, so their neighbours' counts and shares take in part of that weight.", "The remaining notes are on the crystal's structure and ground state.", "In our tests on oxides, the gap in r²SCAN with a U missed measured ones by 0.5 eV on average, and was about as often too wide as too narrow.", "r²SCAN+U can choose the wrong magnetic order, or give one to a crystal that really has none."], "caution": "The crystal's structure or ground state is in some doubt; see the notes after the results.", "structure": {"cell": {"a": 4.607, "b": 5.727, "c": 5.388, "beta": 96.54}, "sites": [["Mn", "2c", 0, 0.2426, 0], ["Nb", "1a", 0.4553, 0, 0.5294], ["Nb", "1b", 0.9366, 0.5, 0.4847], ["O", "1a", 0.2106, 0, 0.1843], ["O", "1a", 0.7684, 0, 0.8295], ["O", "1b", 0.1718, 0.5, 0.1928], ["O", "1b", 0.8071, 0.5, 0.8226], ["O", "2c", 0.2468, 0.246, 0.6523], ["O", "2c", 0.7154, 0.2468, 0.3615]], "relaxed_in": "r²SCAN+U (U = 1.7 eV on Mn)", "starting_structure": "a calculated one from the Alexandria database"}, "values": {"filled_shells": {"Mn 3d": {"electrons_per_atom": 4.9, "centre_eV": -3.39, "lower_mark_eV": -5.6, "upper_mark_eV": -0.8}, "Nb 4d": {"electrons_per_atom": 2.5, "centre_eV": -4.14, "lower_mark_eV": -5.7, "upper_mark_eV": -1.9}, "O 2p": {"electrons_per_atom": 4.9, "centre_eV": -2.96, "lower_mark_eV": -5.3, "upper_mark_eV": -1.0}}, "shares_within_0.3_eV_of_the_valence_band_top_percent": {"O 2p": 60, "Mn 3d": 33, "Nb 4d": 3, "the rest": 4}, "shares_within_0.3_eV_of_the_conduction_band_bottom_percent": {"Mn 3d": 47, "O 2p": 31, "Nb 4d": 16, "the rest": 6}, "shares_of_the_highest_filled_state_percent": {"O 2p": 62, "Mn 3d": 33, "Nb 4d": 2, "the rest": 4}, "shares_of_the_lowest_empty_state_percent": {"Mn 3d": 48, "O 2p": 26, "Nb 4d": 20, "the rest": 7}}, "ground_state": {"method": "r²SCAN+U", "program": "our DFT code", "energy_above_hull_meV_per_atom": 70, "magnetic_order": "antiferromagnetic"}, "notes_on_the_results": {"notes": ["The remaining notes are on the crystal's structure and ground state.", "Another structure of this formula, one built by analogy in space group Cmmm, lies 50 meV per atom below the crystal.", "The electrons with a U may settle in several states, and this is the lowest that a search found in this cell."]}, "run_times": {"this_property": ["Our DFT code, r²SCAN+U single point with density of states (12 atoms, 150 k-points, 1,320-point k-mesh for the density of states, spin-polarised): 4.7 min on 16 vCPUs (Intel Xeon)."]}}